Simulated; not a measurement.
{"formula": "Ba2CoSi2O7", "space_group": "C2/c", "property": "Raman spectrum", "method": {"name": "harmonic modes at Γ, from force constants by displacements in r²SCAN+U, and Raman tensors by perturbation theory in PBEsol, with Placzek's formula for a powder's areas at 532 nm and 300 K, off resonance", "program": "The DFT code, with our own scripts for the modes, their symmetries and their areas", "known_error": "In our tests on 11 magnets with a gap, ten of them with a U, half of 62 measured Raman lines were met within 1.2%, and nine in ten within 3.8%."}, "notes": ["Strongest means of largest area. Widths aren't calculated, and a narrow line may stand taller.", "At third order the DFT code takes a magnet only in a GGA without a U, whose gap is usually far too narrow, and the response may then be several times too large. So the lines' areas, the permittivity and any longitudinal frequency are unsettled, and nothing that rests on them counts as a value.", "Only a few kinds of bond are examined in naming a mode's motion, so it may also stretch others.", "Scattering by magnons is left out.", "The remaining notes are on the crystal's structure and ground state.", "In our tests on oxides, the gap in r²SCAN with a U missed measured ones by 0.5 eV on average, and was about as often too wide as too narrow.", "r²SCAN+U can choose the wrong magnetic order, or give one to a crystal that really has none."], "caution": "Some of these results are doubtful; see the notes after them.", "values": {"lines_allowed_by_symmetry": 36, "strongest_line_cm-1": null, "strongest_line_percent_of_area": null, "strongest_line_efficiency_1e-9_per_cm_per_sr": null, "total_efficiency_1e-9_per_cm_per_sr": null, "lines": [{"frequency_cm-1": 69, "symmetry": "Bg", "area_percent_of_strongest": null, "kinetic_energy_and_motion": "O 47%, Co 24%, Ba 20%"}, {"frequency_cm-1": 76, "symmetry": "Ag", "area_percent_of_strongest": null, "kinetic_energy_and_motion": "Ba 93%"}, {"frequency_cm-1": 88, "symmetry": "Bg", "area_percent_of_strongest": null, "kinetic_energy_and_motion": "Ba 85%"}, {"frequency_cm-1": 94, "symmetry": "Bg", "area_percent_of_strongest": null, "kinetic_energy_and_motion": "Ba 74%"}, {"frequency_cm-1": 99, "symmetry": "Ag", "area_percent_of_strongest": null, "kinetic_energy_and_motion": "Ba 90%"}, {"frequency_cm-1": 102, "symmetry": "Ag", "area_percent_of_strongest": null, "kinetic_energy_and_motion": "Ba 80%"}, {"frequency_cm-1": 111, "symmetry": "Bg", "area_percent_of_strongest": null, "kinetic_energy_and_motion": "Ba 87%"}, {"frequency_cm-1": 130, "symmetry": "Bg", "area_percent_of_strongest": null, "kinetic_energy_and_motion": "Co 49%, O 24%, Si 19%"}, {"frequency_cm-1": 131, "symmetry": "Ag", "area_percent_of_strongest": null, "kinetic_energy_and_motion": "O 40%, Co 35%, Ba 15%"}, {"frequency_cm-1": 151, "symmetry": "Ag", "area_percent_of_strongest": null, "kinetic_energy_and_motion": "O 62%, Co 23%"}, {"frequency_cm-1": 167, "symmetry": "Bg", "area_percent_of_strongest": null, "kinetic_energy_and_motion": "O 58%, Ba 21%, Si 17%"}, {"frequency_cm-1": 175, "symmetry": "Ag", "area_percent_of_strongest": null, "kinetic_energy_and_motion": "O 62%, Si 24%; shifts Si₂O₇ groups"}, {"frequency_cm-1": 182, "symmetry": "Bg", "area_percent_of_strongest": null, "kinetic_energy_and_motion": "O 72%, Co 16%"}, {"frequency_cm-1": 192, "symmetry": "Ag", "area_percent_of_strongest": null, "kinetic_energy_and_motion": "O 84%; bends Si₂O₇ groups"}, {"frequency_cm-1": 205, "symmetry": "Bg", "area_percent_of_strongest": null, "kinetic_energy_and_motion": "O 73%, Si 16%"}, {"frequency_cm-1": 215, "symmetry": "Ag", "area_percent_of_strongest": null, "kinetic_energy_and_motion": "O 81%; bends Si₂O₇ groups"}, {"frequency_cm-1": 280, "symmetry": "Bg", "area_percent_of_strongest": null, "kinetic_energy_and_motion": "O 74%, Co 24%"}, {"frequency_cm-1": 284, "symmetry": "Bg", "area_percent_of_strongest": null, "kinetic_energy_and_motion": "O 74%, Si 18%; bends Si₂O₇ groups"}, {"frequency_cm-1": 297, "symmetry": "Bg", "area_percent_of_strongest": null, "kinetic_energy_and_motion": "O 58%, Co 27%"}, {"frequency_cm-1": 342, "symmetry": "Ag", "area_percent_of_strongest": null, "kinetic_energy_and_motion": "O 94%; bends Si₂O₇ groups"}, {"frequency_cm-1": 420, "symmetry": "Ag", "area_percent_of_strongest": null, "kinetic_energy_and_motion": "O 83%; bends Si₂O₇ groups"}, {"frequency_cm-1": 441, "symmetry": "Bg", "area_percent_of_strongest": null, "kinetic_energy_and_motion": "O 93%; bends Si₂O₇ groups"}, {"frequency_cm-1": 468, "symmetry": "Ag", "area_percent_of_strongest": null, "kinetic_energy_and_motion": "O 94%; bends Si₂O₇ groups"}, {"frequency_cm-1": 471, "symmetry": "Ag", "area_percent_of_strongest": null, "kinetic_energy_and_motion": "O 72%, Si 19%; bends Si₂O₇ groups"}, {"frequency_cm-1": 477, "symmetry": "Bg", "area_percent_of_strongest": null, "kinetic_energy_and_motion": "O 62%, Si 34%; bends Si₂O₇ groups"}, {"frequency_cm-1": 525, "symmetry": "Bg", "area_percent_of_strongest": null, "kinetic_energy_and_motion": "O 78%, Si 18%; bends Si₂O₇ groups"}, {"frequency_cm-1": 548, "symmetry": "Bg", "area_percent_of_strongest": null, "kinetic_energy_and_motion": "O 78%; bends Si₂O₇ groups"}, {"frequency_cm-1": 558, "symmetry": "Ag", "area_percent_of_strongest": null, "kinetic_energy_and_motion": "O 68%, Si 32%; bends Si₂O₇ groups"}, {"frequency_cm-1": 646, "symmetry": "Ag", "area_percent_of_strongest": null, "kinetic_energy_and_motion": "O 53%, Si 46%; stretches Si–O symmetrically"}, {"frequency_cm-1": 817, "symmetry": "Bg", "area_percent_of_strongest": null, "kinetic_energy_and_motion": "O 85%; stretches Si–O"}, {"frequency_cm-1": 892, "symmetry": "Ag", "area_percent_of_strongest": null, "kinetic_energy_and_motion": "O 77%, Si 23%; stretches Si–O symmetrically"}, {"frequency_cm-1": 902, "symmetry": "Ag", "area_percent_of_strongest": null, "kinetic_energy_and_motion": "O 57%, Si 43%; stretches Si–O antisymmetrically"}, {"frequency_cm-1": 906, "symmetry": "Bg", "area_percent_of_strongest": null, "kinetic_energy_and_motion": "O 54%, Si 46%; stretches Si–O antisymmetrically"}, {"frequency_cm-1": 961, "symmetry": "Bg", "area_percent_of_strongest": null, "kinetic_energy_and_motion": "O 74%, Si 26%; stretches Si–O antisymmetrically"}, {"frequency_cm-1": 980, "symmetry": "Ag", "area_percent_of_strongest": null, "kinetic_energy_and_motion": "O 54%, Si 46%; stretches Si–O antisymmetrically"}, {"frequency_cm-1": 981, "symmetry": "Bg", "area_percent_of_strongest": null, "kinetic_energy_and_motion": "O 68%, Si 32%; stretches Si–O antisymmetrically"}], "optical_modes_by_where_symmetry_allows_them": {"Raman": "17Ag + 19Bg", "infrared": "16Au + 17Bu"}, "mean_electronic_permittivity_in_PBEsol": null}, "structure": {"cell": {"a": 8.469, "b": 10.742, "c": 8.485, "beta": 111.44}, "sites": [["Ba", "8f", 0.2265, 0.0419, 0.4737], ["Co", "4e", 0, 0.7423, 0.25], ["Si", "8f", 0.1135, 0.2823, 0.1378], ["O", "4e", 0, 0.3332, 0.25], ["O", "8f", 0.0272, 0.353, 0.9565], ["O", "8f", 0.1099, 0.1329, 0.1321], ["O", "8f", 0.2001, 0.1563, 0.7637]], "relaxed_in": "r²SCAN+U (U = 2.3 eV on Co)", "starting_structure": "a measured one from the Crystallography Open Database"}, "ground_state": {"method": "r²SCAN+U", "program": "dft", "energy_above_hull_meV_per_atom": 0, "magnetic_order": "antiferromagnetic"}, "notes_on_the_results": {"notes": ["Those differ slightly, which adds to the error of any difference between the runs, and can by itself fail a check.", "By the unsettled areas, the line of largest area, at 892 cm⁻¹ and of symmetry Ag, has an efficiency of 42.4 × 10⁻⁹ per cm and steradian, and 18% of the area of all the lines. Together, they have 235 × 10⁻⁹ per cm and steradian.", "In the vibration at 892 cm⁻¹, with the largest move of an atom taken as 0.1 Å, the first-order changes of length include −0.06 to +0.12 Å for Si–O (1.61 to 1.67 Å long, and changing most at 1.63), −0.07 to −0.06 Å for Co–O (1.97 to 1.98 Å long) and −0.06 to 0.00 Å for Ba–O (2.70 to 2.95 Å long, and changing most at 2.70).", "For the three strongest lines by the unsettled areas, the sites with at least 15% of the kinetic energy are: O2 (33%), O4 (27%), Si (23%) and O3 (17%) in the Ag line at 892 cm⁻¹; O4 (42%) and O2 (40%) in the Ag line at 342 cm⁻¹; Si (46%) and O1 (15%) in the Ag line at 646 cm⁻¹. An element's sites are numbered in the structure's order.", "With a least direct gap of only 0.85 eV in PBEsol, the Raman strengths are rough, and in our test a gap of 1.2 eV gave ZnO the wrong strongest line. They grow fast as a gap narrows, so any error in the gap shows in them, and a laser of 2.33 eV that is near the real gap, or above it, gives other strengths, by resonance.", "A separate calculation of its harmonic spectrum, by frozen waves, found no imaginary mode at its own wavevectors."]}, "run_times": {"this_property": ["r²SCAN+U finite-difference Γ-point phonons with their ground state (24 atoms, 30 k-points, spin-polarised): 29 min on 16 vCPUs (Intel Xeon).", "PBEsol single point (24 atoms, 30 k-points, spin-polarised): 48 s on 4 vCPUs (Intel Xeon).", "PBEsol DFPT Raman tensors and χ⁽²⁾ with their ground state (24 atoms, 48 k-points, 4×4×4 k-mesh for the field's response in a reduced basis, spin-polarised): 22 min on 16 vCPUs (AMD EPYC).", "PBEsol single point (24 atoms, 30 k-points, spin-polarised): 78 s on 4 vCPUs (Intel Xeon).", "PBEsol single point (24 atoms, 120 k-points, spin-polarised): 34 s on 16 vCPUs (Intel Xeon).", "PBEsol single point with band energies, 2 runs (24 atoms, 120 k-points, spin-polarised): 56 s (bands at 54 k-points) and 2.4 min (bands at 137 k-points) on 16 vCPUs.", "Together these used 15 vCPU-hours."]}}